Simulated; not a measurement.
{"material": "Tl(0001) on PtSi(011) (MnP structure)", "family": "metal films on silicides and a germanide", "design": {"metal": "Tl(0001)", "substrate": "PtSi(011)"}, "interface": "Tl(0001) on PtSi(011) (MnP structure)", "metal_structure": "hcp", "model": "A clean film on a clean face, at 0 K. It is strained to a common cell with at least six of its atoms to a layer, and never to a smaller one or a multiple of that, even where the two lattices match, so it usually meets the face at many different sites. The work of adhesion is the work to part them, or twice the metal's surface energy if that is less. The contact angle follows from it by the Young–Dupré equation.", "method": "r²SCAN+rVV10 with PAW at 450 eV, in the DFT code. The learned potential PET-MAD searched for the face's reconstruction and the film's placing, and DFT relaxed the lowest that it found, with the ceramic's lower half held and the film's outer layers rigid. There is no dipole correction. Each material's crystal and surface energy, and an insulator's band edges, were calculated once beforehand, and aren't among this design's timed runs.", "check_against_measurements": {"summary": "No measurement of wetting was found for these crystals, so the values are unchecked. On insulating oxides and halides, the same method's changes were 0.73 J/m² off, against 0.84 for predicting none.", "properties": {}}, "work_of_adhesion_J_per_m2": 0.94, "work_to_part_J_per_m2": 1.36, "work_to_part_before_sides_relax_J_per_m2": 1.51, "work_to_part_by_PET_MAD_J_per_m2": 1.08, "given_back_as_sides_relax_J_per_m2": {"film": 0.13, "ceramic": 0.01}, "contact_angle_degrees": 0, "metal_surface_energy_J_per_m2": 0.47, "ceramic_surface_energy_mean_of_both_faces_J_per_m2": 1.5, "first_layer_above_highest_ceramic_atom_angstrom": 2.18, "first_layer_to_nearest_ceramic_atom": {"Tl–Si": {"least_angstrom": 2.72, "mean_angstrom": 2.98, "film_atoms": 11, "film_atoms_near_the_least": 7, "near_means_within_angstrom": 0.35}, "Tl–Pt": {"least_angstrom": 3.12, "mean_angstrom": 3.45, "film_atoms": 11, "film_atoms_near_the_least": 7, "near_means_within_angstrom": 0.35}}, "in_the_top_angstrom_of_a_cell_of_the_bare_face": "2 Si and 2 Pt", "area_angstrom2": 116.6, "film_principal_strains": [0.059, -0.0503], "angle_as_laid_between_film_shortest_in_plane_bond_and_face_shortest_repeat_degrees": 10.0, "k_mesh": [3, 2, 1], "crystals": ["PtSi is indexed in Pnma, with a = 5.602 Å, b = 3.598 Å, c = 5.934 Å, as DFT relaxed it. It started from the Crystallography Open Database's entry 2106969, which PET-MAD relaxed first."], "structure_relaxed_by_PET_MAD": {"cell_angstrom": [[5.602, 6.94, 0.0], [-11.204, 6.94, 0.0], [0.0, 0.0, 29.832]], "elements": ["Si", "Si", "Si", "Si", "Si", "Si", "Pt", "Pt", "Pt", "Pt", "Pt", "Pt", "Pt", "Pt", "Pt", "Pt", "Pt", "Pt", "Si", "Si", "Si", "Si", "Si", "Si", "Si", "Si", "Si", "Si", "Si", "Si", "Pt", "Pt", "Pt", "Pt", "Pt", "Pt", "Pt", "Pt", "Pt", "Pt", "Pt", "Pt", "Si", "Si", "Si", "Si", "Si", "Si", "Si", "Si", "Si", "Si", "Si", "Si", "Pt", "Pt", "Pt", "Pt", "Pt", "Pt", "Pt", "Pt", "Pt", "Pt", "Pt", "Pt", "Si", "Si", "Si", "Si", "Si", "Si", "Tl", "Tl", "Tl", "Tl", "Tl", "Tl", "Tl", "Tl", "Tl", "Tl", "Tl", "Tl", "Tl", "Tl", "Tl", "Tl", "Tl", "Tl", "Tl", "Tl", "Tl", "Tl", "Tl", "Tl", "Tl", "Tl", "Tl", "Tl", "Tl", "Tl", "Tl", "Tl", "Tl", "Tl", "Tl", "Tl", "Tl", "Tl", "Tl", "Tl", "Tl", "Tl", "Tl", "Tl"], "positions_angstrom": [[-3.781, 9.921, 5.501], [1.821, 2.981, 5.501], [-3.781, 2.981, 5.501], [-10.222, 6.449, 5.5], [0.982, 6.449, 5.5], [-4.62, 6.449, 5.5], [-2.814, 11.982, 6.463], [2.788, 5.042, 6.463], [-2.814, 5.042, 6.463], [-5.586, 8.509, 6.464], [0.016, 1.569, 6.464], [0.016, 8.509, 6.464], [-5.563, 4.416, 6.581], [-5.563, 11.356, 6.581], [0.04, 4.416, 6.581], [-2.838, 7.888, 6.579], [-8.44, 7.888, 6.579], [2.764, 7.888, 6.579], [-1.79, 9.931, 7.358], [-7.392, 9.931, 7.358], [-1.79, 2.991, 7.358], [-6.612, 6.46, 7.358], [4.593, 6.46, 7.358], [-1.009, 6.46, 7.358], [-3.863, 11.59, 8.529], [1.74, 4.65, 8.529], [-3.863, 4.65, 8.529], [-4.541, 8.12, 8.53], [-10.143, 8.12, 8.53], [1.061, 8.12, 8.53], [-8.436, 6.689, 9.333], [2.769, 6.689, 9.333], [-2.833, 6.689, 9.333], [-5.57, 10.158, 9.333], [0.032, 3.218, 9.333], [0.032, 10.158, 9.333], [-5.633, 6.123, 9.627], [-5.631, 13.065, 9.616], [-0.031, 6.123, 9.62], [-2.769, 9.592, 9.623], [-8.374, 9.597, 9.622], [-2.773, 2.659, 9.619], [-7.369, 4.698, 10.486], [-7.357, 11.634, 10.487], [-1.762, 4.695, 10.488], [-1.031, 8.168, 10.479], [-6.65, 8.165, 10.491], [-1.041, 1.226, 10.474], [-9.396, 6.383, 11.661], [1.814, 6.384, 11.636], [-3.802, 6.391, 11.64], [-4.605, 9.855, 11.639], [0.999, 2.912, 11.644], [-4.593, 2.923, 11.655], [-2.763, 8.449, 12.416], [-8.376, 8.451, 12.435], [2.841, 8.456, 12.398], [-5.635, 11.906, 12.422], [-0.025, 4.981, 12.416], [-5.631, 4.974, 12.426], [0.018, 7.808, 12.611], [-5.6, 7.808, 12.619], [0.007, 0.86, 12.595], [-2.807, 11.275, 12.619], [2.796, 4.339, 12.616], [-2.797, 4.358, 12.626], [-7.443, 6.437, 13.522], [3.786, 6.424, 13.516], [-1.806, 6.436, 13.499], [-0.967, 9.89, 13.506], [-6.578, 9.899, 13.525], [-0.974, 2.954, 13.515], [-4.035, 8.902, 15.222], [0.611, 12.663, 15.345], [-0.659, 9.71, 16.267], [-6.682, 11.705, 15.903], [-7.704, 8.368, 15.837], [-3.254, 12.031, 15.7], [-9.529, 14.396, 15.265], [-10.098, 11.167, 15.32], [-5.48, 14.865, 15.657], [-12.757, 13.41, 16.237], [-8.196, 17.24, 15.863], [-2.415, 10.053, 18.885], [-3.396, 6.912, 18.814], [1.312, 10.687, 18.796], [-4.812, 12.588, 18.772], [-5.841, 9.397, 18.717], [-1.24, 13.138, 18.627], [-7.374, 15.011, 18.64], [-8.44, 11.901, 18.756], [-3.814, 15.719, 18.764], [-10.879, 14.433, 18.782], [-11.922, 11.218, 18.709], [-4.13, 8.878, 21.574], [0.453, 12.663, 21.574], [-0.565, 9.509, 21.574], [-6.677, 11.402, 21.574], [-7.695, 8.247, 21.574], [-3.112, 12.032, 21.574], [-9.223, 13.925, 21.574], [-10.242, 10.771, 21.574], [-5.658, 14.556, 21.574], [-12.788, 13.294, 21.574], [-8.204, 17.08, 21.574], [-2.602, 10.14, 24.332], [-3.621, 6.985, 24.332], [0.963, 10.771, 24.332], [-5.149, 12.663, 24.332], [-6.167, 9.509, 24.332], [-1.584, 13.294, 24.332], [-7.695, 15.187, 24.332], [-8.714, 12.032, 24.332], [-4.13, 15.818, 24.332], [-11.26, 14.556, 24.332], [-12.279, 11.402, 24.332]]}, "structure_relaxed_by_DFT": {"cell_angstrom": [[5.602, 6.94, 0.0], [-11.204, 6.94, 0.0], [0.0, 0.0, 29.832]], "elements": ["Si", "Si", "Si", "Si", "Si", "Si", "Pt", "Pt", "Pt", "Pt", "Pt", "Pt", "Pt", "Pt", "Pt", "Pt", "Pt", "Pt", "Si", "Si", "Si", "Si", "Si", "Si", "Si", "Si", "Si", "Si", "Si", "Si", "Pt", "Pt", "Pt", "Pt", "Pt", "Pt", "Pt", "Pt", "Pt", "Pt", "Pt", "Pt", "Si", "Si", "Si", "Si", "Si", "Si", "Si", "Si", "Si", "Si", "Si", "Si", "Pt", "Pt", "Pt", "Pt", "Pt", "Pt", "Pt", "Pt", "Pt", "Pt", "Pt", "Pt", "Si", "Si", "Si", "Si", "Si", "Si", "Tl", "Tl", "Tl", "Tl", "Tl", "Tl", "Tl", "Tl", "Tl", "Tl", "Tl", "Tl", "Tl", "Tl", "Tl", "Tl", "Tl", "Tl", "Tl", "Tl", "Tl", "Tl", "Tl", "Tl", "Tl", "Tl", "Tl", "Tl", "Tl", "Tl", "Tl", "Tl", "Tl", "Tl", "Tl", "Tl", "Tl", "Tl", "Tl", "Tl", "Tl", "Tl", "Tl", "Tl"], "positions_angstrom": [[-3.781, 9.921, 5.501], [1.821, 2.981, 5.501], [-3.781, 2.981, 5.501], [-10.222, 6.449, 5.5], [0.982, 6.449, 5.5], [-4.62, 6.449, 5.5], [-2.814, 11.982, 6.463], [2.788, 5.042, 6.463], [-2.814, 5.042, 6.463], [-5.586, 8.509, 6.464], [0.016, 1.569, 6.464], [0.016, 8.509, 6.464], [-5.563, 4.416, 6.581], [-5.563, 11.356, 6.581], [0.04, 4.416, 6.581], [-2.838, 7.888, 6.579], [-8.44, 7.888, 6.579], [2.764, 7.888, 6.579], [-1.79, 9.931, 7.358], [-7.392, 9.931, 7.358], [-1.79, 2.991, 7.358], [-6.612, 6.46, 7.358], [4.593, 6.46, 7.358], [-1.009, 6.46, 7.358], [-3.863, 11.59, 8.529], [1.74, 4.65, 8.529], [-3.863, 4.65, 8.529], [-4.541, 8.12, 8.53], [-10.143, 8.12, 8.53], [1.061, 8.12, 8.53], [-8.436, 6.689, 9.333], [2.769, 6.689, 9.333], [-2.833, 6.689, 9.333], [-5.57, 10.158, 9.333], [0.032, 3.218, 9.333], [0.032, 10.158, 9.333], [-5.636, 6.127, 9.61], [-5.632, 13.07, 9.606], [-0.034, 6.132, 9.617], [-2.769, 9.599, 9.616], [-8.368, 9.6, 9.61], [-2.768, 2.664, 9.607], [-7.351, 4.695, 10.477], [-7.342, 11.632, 10.477], [-1.752, 4.696, 10.478], [-1.054, 8.168, 10.471], [-6.658, 8.161, 10.478], [-1.058, 1.225, 10.46], [-9.396, 6.399, 11.64], [1.824, 6.403, 11.617], [-3.793, 6.406, 11.636], [-4.614, 9.868, 11.629], [0.99, 2.928, 11.621], [-4.607, 2.944, 11.64], [-2.77, 8.464, 12.418], [-8.383, 8.461, 12.394], [2.839, 8.474, 12.38], [-5.637, 11.927, 12.393], [-0.02, 4.994, 12.392], [-5.637, 4.997, 12.41], [0.023, 7.827, 12.569], [-5.607, 7.838, 12.589], [-0.007, 0.892, 12.564], [-2.812, 11.295, 12.58], [2.79, 4.362, 12.579], [-2.8, 4.378, 12.592], [-7.442, 6.442, 13.5], [3.806, 6.432, 13.502], [-1.788, 6.44, 13.491], [-0.99, 9.895, 13.481], [-6.608, 9.911, 13.506], [-0.987, 2.97, 13.493], [-4.095, 8.97, 15.243], [0.722, 12.732, 15.333], [-0.557, 9.813, 16.164], [-6.595, 11.758, 15.867], [-7.707, 8.403, 15.837], [-3.189, 12.066, 15.73], [-9.532, 14.396, 15.23], [-10.078, 11.166, 15.341], [-5.46, 14.903, 15.706], [-12.783, 13.514, 16.199], [-8.178, 17.245, 15.857], [-2.416, 10.049, 18.644], [-3.474, 6.936, 18.628], [1.278, 10.725, 18.627], [-4.767, 12.659, 18.6], [-5.85, 9.477, 18.534], [-1.248, 13.221, 18.456], [-7.411, 15.035, 18.399], [-8.449, 11.953, 18.608], [-3.852, 15.812, 18.634], [-10.805, 14.45, 18.544], [-11.966, 11.263, 18.548], [-4.122, 8.864, 21.275], [0.462, 12.65, 21.275], [-0.557, 9.495, 21.275], [-6.669, 11.388, 21.275], [-7.687, 8.234, 21.275], [-3.104, 12.019, 21.275], [-9.215, 13.912, 21.275], [-10.234, 10.757, 21.275], [-5.65, 14.543, 21.275], [-12.78, 13.281, 21.275], [-8.196, 17.066, 21.275], [-2.594, 10.126, 24.033], [-3.613, 6.972, 24.033], [0.971, 10.757, 24.033], [-5.141, 12.65, 24.033], [-6.159, 9.495, 24.033], [-1.576, 13.281, 24.033], [-7.687, 15.174, 24.033], [-8.706, 12.019, 24.033], [-4.122, 15.804, 24.033], [-11.252, 14.543, 24.033], [-12.271, 11.388, 24.033]]}, "work_of_adhesion_is_capped": "The calculated work to part is larger than the metal's own work of cohesion, so the work of adhesion is the latter. The work to part is the interface's, and a margin of under about 0.1 J/m² doesn't settle which would break first.", "run_times": ["search of a film's placings with PET-MAD (116 atoms): 62 s on 16 vCPUs (AMD EPYC).", "r²SCAN+rVV10 relaxation of a slab, 5 runs (44 to 116 atoms): 56 to 202 s each on 16 vCPUs (AMD EPYC, Intel Xeon)."]}